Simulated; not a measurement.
{"material": "GaN with Sr on 12.5% of the cation sites and Ti on 12.5% of the cation sites, stress-free", "series": ["GaN with 6 X on cation sites and 6 Ti on cation sites, in a cell of 48 formula units, stress-free: the element X changes", "GaN with n Sr on cation sites and n Ti on cation sites, in a cell of 48 formula units, stress-free: the number n changes", "GaN with 6 Sr on cation sites and 6 X on cation sites, in a cell of 48 formula units, stress-free: the element X changes"], "method": "Plane-wave PAW DFT in our DFT code, with static nuclei, in a neutral periodic cell of 48 formula units, Ga36Sr6Ti6N48. Structures were searched with the learned potential PET-MAD, which also proposed the steps, and relaxed on r²SCAN+rVV10's forces at the k-point (¼, ¼, ¼). Values in r²SCAN, PBEsol and LDA are each relaxed again in that functional, on its own lattice, and HSE06's are single points on the r²SCAN+rVV10 structures. Energies, gaps and charges are taken on four k-points that include Γ, after a search for lower electronic states, which also tries spin in the main method, and in the others if the gap is narrow. A gap is between the last filled and the first empty level there, a defect's included. The smooth cutoff is centred at 570 eV, or 510 eV in HSE06. The cell's size and c/a are free, and it keeps its hexagonal shape. The cations are in one fixed quasi-random arrangement. Coordinations are Hoppe's effective ones, with their weighted bond lengths. The dopants' and vacancies' sites aren't searched again in the reversed state, so it can differ in energy. Uniform reversal is a climbing elastic band on which the columns of atoms along c are held in step. The atoms are otherwise free. A barrier is its top over the starting state. That top wasn't tested for a second unstable direction, so a lower way may lie beside it. The polarisation is half the charge that a reversal moves along c, by Berry phases. Those phases, and the images' and the reversed state's energies, are at (¼, ¼, ¼). The steepest slope is the field along c at which the band's own path would run downhill throughout. Nothing is relaxed in a field, so it only estimates the intrinsic coercive field. Real films switch by nuclei and moving walls, at lower fields. The free path holds no atoms, and its barrier depends on the cell's size. It was searched with PET-MAD, on which its way between the saddles rests. The other methods have only the saddle that is highest in the main one.", "known_errors": ["The checks against measurements give mean differences, for r²SCAN+rVV10 unless another method is named. Our marks were set beforehand. A value's is in brackets, and changes between compositions or stresses have to be within 50% of their size, with 80% going the right way.", "The polarisation, against the remanent one of AlScN, AlBN, AlYN, AlGdN, GaScN and ZnMgO films: 7% off on 15 values (mark 10%); the changes are 37% off; 6 of 6 go the right way. This met our marks.", "The steepest slope of a uniform reversal's energy against its polarisation, in stress-free cells, against alloy films' coercive fields: 4.0 times as large on 9 values (mark 50%). This missed our marks. In clamped AlScN it's 6 times. Films switch by nuclei and moving walls.", "That slope's relative changes, against those of coercive fields: the changes are 39% off; 12 of 14 go the right way. This met our marks.", "Barriers have no measured values. Other dopants weren't checked, nor the effects of vacancies.", "VASP's r²SCAN+rVV10 differs by 1% on 6 barriers (of 228 meV per formula unit on average).", "In undoped crystals, on 24 barriers (of 409 meV per formula unit on average), the differences from the RPA are 3% for r²SCAN+rVV10, 4% for r²SCAN, 8% for PBEsol, 4% for LDA and 2% for HSE06.", "The free path is searched twice, the second time harder, and the lower sound one is kept. ", "Our DFT code warns that the Berry phases' mesh is coarse, but 2×2×4 k-points changed 7 polarisations by 0.2% at most.", "Another quasi-random arrangement of the dopants changed 12 uniform barriers by 4% on average, and 19 meV per formula unit at most."], "starting_state": {"r²SCAN+rVV10": {"a_A": 3.295, "c_A": 5.273, "c_over_a": 1.601, "mean_u": 0.3812, "least_and_most_buckling_of_a_column_A": [0.2, 0.78], "volume_per_cation_site_A3": 24.79, "by_element": {"Ga": {"coordination": 3.9, "bond_A": 1.956, "bader_charge_e": 1.64}, "Ti": {"coordination": 3.9, "bond_A": 1.938, "bader_charge_e": 2.03}, "Sr": {"coordination": 4.1, "bond_A": 2.398, "bader_charge_e": 1.44}, "N": {"coordination": 3.5, "bond_A": 1.957, "bader_charge_e": -1.66}}}, "gap_eV": {"r²SCAN+rVV10": 1.39, "HSE06": 2.27}}, "uniform_reversal": {"by the layered hexagonal structure": {"motion": "Each buckled layer flattens, and buckles the other way.", "barrier_meV_per_formula_unit": {"r²SCAN+rVV10": 351.8, "r²SCAN": 359.0, "PBEsol": 325.0, "LDA": 333.8, "HSE06": 359.0}, "polarisation_uC_per_cm2": {"r²SCAN+rVV10": 123.3, "r²SCAN": 122.8, "PBEsol": 123.1, "LDA": 125.4}, "steepest_slope_as_a_field_there_and_back_MV_per_cm": {"r²SCAN+rVV10": [36.0, 32.7], "r²SCAN": [36.6, 32.9], "PBEsol": [33.6, 30.6], "LDA": [35.1, 31.7]}, "reversed_state's_energy_meV_per_formula_unit": {"r²SCAN+rVV10": -2.7, "r²SCAN": -2.1, "PBEsol": -2.8, "LDA": -3.2}, "r²SCAN+rVV10": {"anions'_mean_travel_against_the_cations_A": 1.258, "effective_charge_of_an_anion_over_that_travel_e": -3.03, "images": {"charge_switched_uC_per_cm2": [0.0, 3.2, 10.4, 25.0, 50.7, 84.0, 119.7, 158.6, 193.6, 219.8, 235.0, 242.9, 246.7], "energy_meV_per_formula_unit": [0.0, 12.5, 54.0, 125.6, 224.9, 316.0, 351.5, 311.0, 215.2, 119.6, 51.8, 11.1, -2.7], "largest_force_left_eV_per_A": 0.06}}, "top": {"r²SCAN+rVV10": {"a_A": 3.442, "c_A": 4.722, "c_over_a": 1.372, "mean_u": 0.4984, "least_and_most_buckling_of_a_column_A": [-0.01, 0.02], "volume_per_cation_site_A3": 24.22, "by_element": {"Ga": {"coordination": 3.6, "bond_A": 1.964, "bader_charge_e": 1.65}, "Ti": {"coordination": 4.2, "bond_A": 1.983, "bader_charge_e": 2.06}, "Sr": {"coordination": 4.7, "bond_A": 2.393, "bader_charge_e": 1.42}, "N": {"coordination": 3.4, "bond_A": 1.972, "bader_charge_e": -1.68}}}, "gap_eV": {"r²SCAN+rVV10": 1.44, "HSE06": 2.25}}}}, "lowest_free_path_found": {"search": "PET-MAD relaxed 10 paths, towards 1 reversed state. The one that was kept, by its r²SCAN+rVV10 top, began as the route by the layered hexagonal structure, taken by single columns. It has 20 high summits in PET-MAD, of which r²SCAN+rVV10 refined 1.", "barrier_meV_per_formula_unit": {"r²SCAN+rVV10": 80.0, "r²SCAN": 77.4, "PBEsol": 74.8, "LDA": 78.4, "HSE06": 76.4}, "r²SCAN+rVV10": {"barrier_eV_per_cell": 3.84, "barrier_over_the_lowest_uniform_one": 0.23, "columns_at_the_top": {"under a fifth of the way": 4, "on their way": 2, "over four fifths of the way": 18}}, "top": {"r²SCAN+rVV10": {"a_A": 3.314, "c_A": 5.27, "c_over_a": 1.59, "mean_u": 0.5683, "least_and_most_buckling_of_a_column_A": [-0.77, 0.74], "volume_per_cation_site_A3": 25.06, "by_element": {"Ga": {"coordination": 3.9, "bond_A": 1.955, "bader_charge_e": 1.64}, "Ti": {"coordination": 3.9, "bond_A": 1.943, "bader_charge_e": 2.04}, "Sr": {"coordination": 4.3, "bond_A": 2.412, "bader_charge_e": 1.44}, "N": {"coordination": 3.5, "bond_A": 1.959, "bader_charge_e": -1.66}}}, "gap_eV": {"r²SCAN+rVV10": 1.44, "HSE06": 2.3}}}, "changes": {"from": "GaN, stress-free", "the barrier to uniform reversal by the layered hexagonal structure, in meV per formula unit": {"r²SCAN+rVV10": -138.4, "r²SCAN": -136.4, "PBEsol": -143.1, "LDA": -153.2, "HSE06": -130.7, "methods_agree_on_the_sign": "yes"}, "the barrier on the lowest free path found, in meV per formula unit": {"r²SCAN+rVV10": -46.2, "r²SCAN": -42.6, "PBEsol": -43.7, "LDA": -48.2, "HSE06": -40.0, "methods_agree_on_the_sign": "yes"}, "the polarisation that reverses by the layered hexagonal structure, in μC/cm²": {"r²SCAN+rVV10": -10.9, "r²SCAN": -10.7, "PBEsol": -10.6, "LDA": -11.2, "methods_agree_on_the_sign": "yes"}}, "r²SCAN+rVV10_structure_at_the_top_by_the_layered_hexagonal_structure": {"cell_A": [[10.325, 0.0, 0.0], [0.0, 11.922, 0.0], [0.0, 0.0, 9.445]], "fractional_positions": {"Ga": "0.9981 0.9994 0.9764; 0.1566 0.2594 0.9772; 0.9995 0.1644 0.2229; 0.1584 0.4158 0.2209; 0.9952 0.9980 0.4636; 0.1549 0.2584 0.4652; 0.9909 0.1673 0.7178; 0.1446 0.4190 0.7165; 0.9979 0.5036 0.9769; 0.9976 0.6696 0.2235; 0.1663 0.9178 0.2334; 0.9901 0.5028 0.4646; 0.1547 0.7445 0.4705; 0.9899 0.6649 0.7194; 0.1562 0.9069 0.7081; 0.3273 0.1786 0.2240; 0.4991 0.4194 0.2265; 0.5004 0.2600 0.4701; 0.3242 0.4984 0.9586; 0.5086 0.7290 0.9917; 0.5072 0.9255 0.2182; 0.5173 0.7383 0.4524; 0.5184 0.9030 0.7229; 0.8404 0.2552 0.9709; 0.6688 0.1769 0.2338; 0.6759 0.9951 0.4593; 0.8339 0.2491 0.4703; 0.6716 0.1661 0.7091; 0.8432 0.4137 0.7217; 0.6770 0.4990 0.9633; 0.8353 0.7505 0.9781; 0.8360 0.9216 0.2145; 0.6756 0.4988 0.4811; 0.8365 0.7547 0.4609; 0.6953 0.6698 0.7199; 0.8414 0.9169 0.7214", "Ti": "0.1530 0.7489 0.9789; 0.5018 0.2661 0.9833; 0.3288 0.6529 0.2211; 0.3167 0.4963 0.4744; 0.8371 0.4129 0.2212; 0.6752 0.6536 0.2230", "Sr": "0.3326 0.0001 0.9691; 0.3476 0.0002 0.4724; 0.3169 0.1568 0.7178; 0.5051 0.4228 0.7193; 0.3396 0.6874 0.7185; 0.6653 0.0120 0.9690", "N": "0.0007 0.0014 0.2180; 0.1547 0.2541 0.2180; 0.9970 0.1637 0.4632; 0.1486 0.4217 0.4519; 0.0047 0.0057 0.7200; 0.1296 0.2661 0.7209; 0.9964 0.1663 0.9758; 0.1605 0.4250 0.9833; 0.9938 0.5022 0.2199; 0.1673 0.7461 0.2088; 0.9948 0.6635 0.4534; 0.1434 0.9016 0.4595; 0.9927 0.5058 0.7192; 0.1321 0.7541 0.7396; 0.9921 0.6631 0.9872; 0.1394 0.8988 0.9825; 0.3272 0.0095 0.2205; 0.5019 0.2559 0.2137; 0.3287 0.2050 0.4520; 0.5053 0.4271 0.4570; 0.3405 0.9384 0.7173; 0.5173 0.2332 0.7427; 0.3297 0.2065 0.9880; 0.4978 0.4325 0.9882; 0.3255 0.4933 0.2425; 0.5032 0.7011 0.2303; 0.3238 0.6634 0.4513; 0.5354 0.8911 0.4166; 0.2987 0.4929 0.6855; 0.5484 0.7518 0.7124; 0.3319 0.6583 0.9906; 0.5066 0.8793 0.0210; 0.6797 0.0143 0.2330; 0.8400 0.2539 0.2287; 0.6637 0.1728 0.4577; 0.8334 0.4144 0.4583; 0.6725 0.9999 0.6938; 0.8312 0.2514 0.7112; 0.6710 0.2092 0.9846; 0.8410 0.4174 0.9824; 0.6738 0.4909 0.2169; 0.8333 0.7557 0.2236; 0.6827 0.6571 0.4494; 0.8383 0.9155 0.4708; 0.7035 0.5136 0.7248; 0.8437 0.7554 0.7137; 0.6788 0.6585 0.9915; 0.8504 0.9060 0.9633"}}, "run_times": ["one route's r²SCAN+rVV10 relaxations and elastic bands in our DFT code, with starts and steps from PET-MAD (96 atoms): 761 s on 8 vCPUs (Intel Xeon).", "a search for paths with PET-MAD, and its r²SCAN+rVV10 saddles in our DFT code, 2 runs (96 atoms): 3,192 to 5,083 s each on 16 vCPUs (AMD EPYC).", "r²SCAN+rVV10 single points in our DFT code, with a search for lower electronic states and Bader charges (96 atoms): 874 s on 8 vCPUs (Intel Xeon).", "the phases, bands and saddle relaxed again in r²SCAN, in our DFT code, with steps from PET-MAD (96 atoms): 843 s on 8 vCPUs (Intel Xeon).", "r²SCAN single points in our DFT code, with a search for lower electronic states (96 atoms): 542 s on 8 vCPUs (Intel Xeon).", "the phases, bands and saddle relaxed again in PBEsol, in our DFT code, with steps from PET-MAD (96 atoms): 757 s on 8 vCPUs (Intel Xeon).", "PBEsol single points in our DFT code, with a search for lower electronic states (96 atoms): 142 s on 8 vCPUs (Intel Xeon).", "the phases, bands and saddle relaxed again in LDA, in our DFT code, with steps from PET-MAD (96 atoms): 469 s on 8 vCPUs (Intel Xeon).", "LDA single points in our DFT code, with a search for lower electronic states (96 atoms): 85 s on 8 vCPUs (AMD EPYC).", "HSE06 single points in our DFT code, with a search for lower electronic states (96 atoms): 44 s on one H100.", "r²SCAN+rVV10 single points in our DFT code, with a search for lower electronic states and Berry phases (96 atoms): 744 s on 8 vCPUs (Intel Xeon).", "r²SCAN single points in our DFT code, with a search for lower electronic states and Berry phases (96 atoms): 670 s on 8 vCPUs (AMD EPYC).", "PBEsol single points in our DFT code, with a search for lower electronic states and Berry phases (96 atoms): 268 s on 8 vCPUs (Intel Xeon).", "LDA single points in our DFT code, with a search for lower electronic states and Berry phases (96 atoms): 663 s on 8 vCPUs (Intel Xeon)."]}